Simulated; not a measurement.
{"formula": "Ni0.5Zn0.5WO4", "space_group": "P2/c", "property": "random alloy", "of": {"alloy": "Ni1-xZnxWO4", "x": 0.5}, "method": {"name": "r²SCAN+U (U = 2.4 eV on Ni and 3 eV on W) on a special quasirandom cell of 96 atoms, at 0 K and without the entropy of mixing; the gap is HSE06's without spin–orbit coupling, from that cell's highest filled level to its lowest empty one", "program": "The DFT code, and icet 4.0 for the arrangement", "known_error": "In our tests on 44 magnetic insulators of 3d metals, HSE06 missed the measured gap, mostly an edge of absorption, by 0.7 eV on average, and was usually too wide."}, "notes": ["The gap is that of one small arrangement, whose outermost levels may lie on a few atoms, so it can differ in a larger cell.", "In our tests two codes' mixing energies differed by up to 1.3 meV per atom, which here would be 0.03 eV in the interaction parameter.", "r²SCAN+U can choose the wrong magnetic order for an end member, or give one to a crystal that really has none.", "The distances are means over each shared site's 6 nearest atoms.", "The formation energy is relative to Ni's fitted energy, hcp Zn, W's fitted energy and O₂'s fitted energy."], "values": {"band_gap_eV": 4.15, "mixing_energy_meV_per_atom": 0.6, "interaction_parameter_eV_per_shared_site": 0.015, "formation_energy_eV_per_atom": -2.013, "net_spin_moment_μB_per_atom": 0.0, "mean_sizes_of_spin_moments_in_atomic_spheres_μB": {"Ni": 1.71}, "density_g_per_cm3": 7.91, "volume_Å3_per_atom": 10.84, "volume_above_vegards_law_percent": 0.0, "mean_nearest_neighbour_distances_Å": {"Ni–O": 2.07, "Zn–O": 2.1}}, "structure": {"cell": {"a": 4.644, "b": 5.692, "c": 4.922, "beta": 90.27}, "sites": [[{"Ni": 0.5, "Zn": 0.5}, "2e", 0, 0.1679, 0.25], ["W", "2f", 0.5, 0.6812, 0.25], ["O", "4g", 0.2427, 0.1233, 0.5972], ["O", "4g", 0.2824, 0.3928, 0.0661]], "relaxed_in": "r²SCAN+U", "starting_structure": "one between the relaxed NiWO4 and ZnWO4, both begun in the structure of NiWO4, which is a measured one from the Crystallography Open Database"}, "ground_state": {"method": "r²SCAN+U", "program": "dft", "energy_above_hull_meV_per_atom": 1}, "notes_on_the_results": {"notes": ["The cell's spins were started in the antiferromagnetic order that was found for NiWO4. No other start was tried, so a lower state may exist, and a real alloy's spins may be disordered. The mixing energy is taken from each end member's own lowest state, which for ZnWO4 has no moments.", "The structure is the supercell's average, in NiWO4's symmetry, and the atoms lie up to 0.07 Å from its sites. A learned potential took the relaxation's first steps, and DFT finished it."]}, "run_times": {"this_property": ["r²SCAN+U single point, 15 runs: from 8 s (12 atoms, 72 k-points, light settings) to 84 s (24 atoms, 150 k-points, spin-polarised) on 4 vCPUs, summing to 5.2 min.", "r²SCAN+U single point, 6 runs (24 atoms, spin-polarised, light settings): from 7 s (36 k-points) to 10 s (45 k-points) on 16 vCPUs (AMD EPYC), summing to 53 s.", "r²SCAN+U relaxation (12 atoms, 72 k-points, spin-polarised, 7 steps): 41 s on 4 vCPUs (Intel Xeon Platinum 8488C).", "r²SCAN+U single point with band energies, 3 runs (24 atoms, spin-polarised): from 61 s (150 k-points, bands at 26 k-points) to 69 s (24 k-points, bands at 15 k-points) on 4 vCPUs, summing to 3.3 min.", "r²SCAN+U+SOC single point with band energies (24 atoms, 24 k-points, bands at 15 k-points): 99 s on 16 vCPUs (AMD EPYC).", "The learned potential PET-MAD, first guess at the structure, which DFT may not use (12 atoms): 12 s on 4 vCPUs (AMD EPYC).", "r²SCAN+U single point, 2 runs (12 atoms): 13 s (72 k-points, spin-polarised) and 15 s (300 k-points) on 4 vCPUs (AMD EPYC).", "r²SCAN+U single point (96 atoms, 4×4×4 k-mesh, spin-polarised): 6.8 min on 16 vCPUs (AMD EPYC).", "r²SCAN+U relaxation (12 atoms, 72 k-points, 6 steps): 15 s on 4 vCPUs (AMD EPYC).", "r²SCAN+U relaxation (96 atoms, 12 k-points, spin-polarised, 6 steps): 2.6 min on 16 vCPUs (AMD EPYC).", "r²SCAN+U single point with band energies, 5 runs: from 7 s (12 atoms, 300 k-points, bands at 49 k-points) to 10 min (96 atoms, 4×4×4 k-mesh, bands at 36 k-points, spin-polarised) on 16 vCPUs (AMD EPYC), summing to 28 min.", "The learned potential PET-OMat, relaxations of the shaken end members, with the choice of their supercell (96 atoms): 50 s on 4 vCPUs (AMD EPYC).", "icet and the learned potential PET-OMat, search for a special quasirandom structure, and its relaxation to start DFT from (96 atoms): 40 s on 4 vCPUs (AMD EPYC).", "HSE06 single point with band energies (96 atoms, 8 k-points, bands at 2 k-points, spin-polarised): 6.9 min on 32 vCPUs (AMD EPYC).", "Together these used 15 vCPU-hours.", "Of these, the runs added for a random alloy's supercell (methods run: r²SCAN+U, a learned potential, HSE06) used 15 vCPU-hours.", "A calculation may also rest on runs that weren't added for it.", "Its runs, timed or not, include those on its pure end members."]}}